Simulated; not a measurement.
{"material": "amorphous SiO₂/largely crystalline HfO₂ with an oxide layer of 50% Bi and 50% Sn, at 3.6×10¹⁴ cations/cm²", "family": "thinner and thicker dipole layers between amorphous silica and largely crystalline hafnia", "design": {"dopant": "Bi", "codopant": "Sn", "share": 50, "cations": 4}, "added_cations_1e14_per_cm2": {"Bi": 1.81, "Sn": 1.81}, "method": "Learned potentials made this structure. NEP89 quenched the two films, and PET-MAD relaxed them, and then, with every mass set to 25 u, melted the middle of the stack at 5000 K, held it at 3200 K for 4.5 ps, cooled it to 1400 K in 9 ps and then to 100 K, and relaxed it. r²SCAN at 500 eV (PAW, Γ point, dipole correction) then relaxed it for up to 12 steps, towards 0.12 eV/Å. Atoms tagged 0 stayed where the potentials put them, and those tagged 2 moved as one body. The undoped stacks' and crystalline oxides' values were calculated beforehand in the DFT code, with the same PAW files. A threshold shift is the vacuum step of a blank, which is the same stack with a layer of HfO₂, less this stack's. The blank's layer has as many cations as this one. What HSE06 adds to the blank is taken from a blank with eight. No cell was tested for whether bonds still join the silica to the hafnia.", "check_against_measurements": "At this dose the method failed its check. With La, Al and Y, mean shifts from the blank were 0.165 V off, where predicting no shift gives 0.166, though the three came out in the measured order. From the stack with no layer, which wasn't the check's zero, they were 0.05 V off. The measured values were interpolated or scaled from other doses, and the other elements and quantities are unchecked at this one. No measured shift was compared for Bi. No measured shift was compared for Sn.", "limits": "There is no silicon channel, gate metal or fixed charge, and the layer was put at the interface by hand. The potentials have no explicit long-range electrostatics. PET-MAD's energies favour large dipoles more than r²SCAN's do, so it probably exaggerates differences between layers. The slab's free faces can set its gap. The melt's height is fixed by an assumed volume for each oxide, which the added thickness mostly repeats.", "note": "This is one small glass. Its step scatters from glass to glass by 0.6 to 1.2 V, depending on the layer, so only the mean of many is a prediction. A state's shares are as the DFT code divides it among the atoms, and another division would give other shares.", "zero_of_the_shifts": "The blank only adds HfO₂ to HfO₂, which should shift nothing, yet its vacuum step lies 0.21 ± 0.05 V from that of the stack with no layer, for an unknown cause. So the zero of these shifts is unsure by about that much, and those from the blank were mostly more negative than the measured ones. This layer's mean shift is negative from the blank and positive from the stack with no layer, so the calculation doesn't show which way it moves a threshold.", "threshold_shift_of_all_cells_V": {"mean": -0.192, "standard_error": 0.061, "cells": 123, "mean_from_the_stack_with_no_layer": 0.01}, "r2SCAN": {"vacuum_step_hafnia_less_silica_eV": -0.693, "slab_gap_eV": 3.203, "highest_filled_state_shares": {"O": 0.97, "Si": 0.0, "Hf": 0.02, "Bi": 0.0, "Sn": 0.01}, "lowest_empty_state_shares": {"O": 0.58, "Si": 0.0, "Hf": 0.08, "Bi": 0.01, "Sn": 0.33}, "threshold_shift_V": -1.125, "largest_force_left_eV_per_angstrom": 0.061, "dopants": {"Bi": {"effective_coordination_number": 3.4, "oxygen_bond_angstrom": 2.123, "share_of_its_oxygens_on_Si": 0.0, "share_of_its_oxygens_on_Hf": 1.0}, "Sn": {"effective_coordination_number": 3.87, "oxygen_bond_angstrom": 1.981, "share_of_its_oxygens_on_Si": 0.0, "share_of_its_oxygens_on_Hf": 0.86}}, "Si_O_Si_bridges": 48, "oxygens_on_one_Si": 0, "O_O_bonds": 0}, "structure_from_the_learned_potentials": {"cell_angstrom": [10.5, 10.5, 28.0], "elements": "O O O Si O O Si Si O O O O O O Si O O Si Si O O O Si O O Si Si Si Si O O O Si Si O O O O O O O O O Si O Si O O O O O O Si Si Si O Si O Si O Si O O Si O Si Si O O O O O O O Hf Hf O O O Hf O O O Hf O Hf Hf O O O O Hf O Hf O O Hf O Hf O Hf O O Hf O Hf O O O O O O Hf O O O O Hf Hf Hf O O O O O Hf O Hf O O O Hf Hf Hf O O Hf O Hf O O O O O Bi O O O Sn O O Sn Bi O O", "tags": "01010100010011000111100111110000001010000111001100110011100000001111001121211112211112222111111121111222212212222111221122211112121121122122112111111111111", "positions_angstrom": [[1.491, 1.993, 8.683], [2.284, 4.171, 10.062], [9.067, 2.102, 5.178], [4.632, 9.299, 11.6], [9.126, 8.83, 7.335], [7.564, 6.01, 17.61], [10.117, 4.784, 8.059], [3.852, 3.66, 6.346], [1.049, 8.034, 7.402], [4.7, 8.823, 10.057], [8.272, 7.332, 5.335], [5.706, 0.946, 7.904], [7.368, 2.141, 9.63], [0.35, 10.109, 8.917], [5.2, 6.271, 6.961], [8.322, 10.027, 5.14], [3.523, 3.583, 7.906], [0.696, 0.972, 9.671], [2.085, 4.255, 11.661], [0.514, 4.237, 12.013], [0.847, 7.73, 11.883], [2.605, 4.09, 5.434], [10.39, 8.672, 8.338], [1.681, 0.694, 10.952], [9.215, 6.198, 11.553], [8.438, 2.079, 10.852], [7.573, 9.86, 11.292], [9.672, 4.682, 11.219], [1.323, 4.971, 5.809], [8.034, 4.657, 5.531], [4.728, 7.453, 5.955], [4.507, 6.543, 8.408], [7.152, 0.854, 8.656], [3.943, 8.838, 6.251], [2.6, 7.364, 9.986], [4.949, 4.838, 6.257], [10.023, 4.671, 9.636], [9.481, 3.463, 7.355], [6.614, 1.457, 5.459], [8.233, 0.871, 7.436], [0.058, 4.29, 5.069], [7.342, 10.071, 9.668], [2.757, 2.816, 12.185], [3.834, 7.878, 9.057], [1.112, 4.947, 7.437], [1.286, 8.006, 5.789], [9.88, 1.682, 10.24], [3.755, 1.995, 9.96], [4.82, 10.1, 5.824], [6.773, 6.34, 7.222], [8.551, 3.544, 11.533], [10.073, 7.708, 9.578], [9.26, 3.594, 5.738], [5.319, 1.043, 6.314], [2.744, 2.95, 9.103], [3.54, 8.247, 12.294], [3.088, 1.425, 11.313], [9.29, 6.03, 7.42], [9.034, 8.709, 5.71], [0.013, 8.662, 5.061], [8.076, 6.075, 6.338], [2.578, 8.879, 5.401], [1.52, 6.485, 5.312], [8.101, 0.973, 5.814], [6.202, 9.344, 12.021], [2.39, 7.265, 11.599], [9.855, 7.643, 11.176], [2.664, 5.722, 12.146], [3.565, 8.89, 7.83], [4.25, 2.17, 5.918], [4.047, 0.301, 11.968], [8.001, 0.853, 11.853], [6.943, 5.405, 22.232], [5.318, 3.773, 18.873], [4.231, 5.642, 22.332], [10.108, 4.148, 15.622], [0.173, 10.394, 18.915], [10.36, 5.755, 16.938], [7.799, 3.871, 19.097], [4.347, 1.74, 22.372], [8.255, 0.291, 22.374], [10.16, 3.449, 17.785], [10.323, 2.078, 14.953], [9.348, 8.962, 18.447], [5.946, 2.082, 17.046], [7.012, 7.333, 21.546], [1.449, 3.598, 20.763], [5.309, 7.355, 22.765], [0.028, 3.523, 22.352], [7.283, 0.322, 14.984], [4.178, 3.897, 14.477], [3.418, 5.517, 15.292], [8.834, 0.502, 17.117], [6.248, 7.332, 16.669], [8.357, 1.324, 19.946], [10.268, 8.39, 16.714], [9.605, 9.113, 22.168], [10.356, 7.286, 19.012], [4.1, 2.12, 18.424], [2.359, 6.591, 19.282], [6.714, 3.985, 17.232], [8.071, 8.091, 22.939], [8.358, 6.215, 20.401], [9.221, 5.142, 21.926], [5.738, 1.989, 20.939], [9.721, 1.668, 18.502], [2.761, 2.149, 21.29], [4.941, 5.429, 20.518], [1.63, 4.18, 14.975], [2.377, 5.055, 21.769], [3.026, 0.032, 22.532], [8.53, 9.046, 20.457], [6.433, 3.911, 20.784], [9.956, 9.331, 14.204], [3.207, 9.119, 20.328], [2.806, 3.714, 19.2], [10.304, 6.802, 22.412], [4.22, 8.969, 22.002], [3.995, 5.426, 18.615], [4.255, 9.239, 18.65], [4.678, 3.69, 22.847], [5.539, 0.05, 22.492], [8.066, 3.329, 21.83], [5.193, 5.293, 16.713], [8.16, 3.735, 15.958], [9.23, 5.375, 18.611], [2.957, 0.662, 19.105], [9.432, 1.834, 21.709], [5.139, 9.404, 16.589], [0.253, 0.385, 22.319], [7.438, 8.871, 17.725], [6.666, 0.196, 16.877], [6.875, 0.149, 20.866], [1.362, 7.091, 17.456], [9.776, 5.727, 14.394], [2.924, 7.383, 22.228], [1.734, 0.253, 20.798], [4.914, 7.333, 18.384], [1.34, 6.86, 21.02], [5.845, 8.804, 20.599], [0.372, 1.955, 20.223], [0.043, 5.033, 20.289], [0.882, 8.829, 21.135], [7.556, 7.584, 15.232], [2.741, 2.414, 14.777], [5.625, 0.291, 18.874], [2.656, 5.51, 17.099], [1.913, 7.158, 15.286], [9.221, 0.482, 14.992], [3.169, 2.244, 16.784], [2.677, 8.739, 17.364], [9.503, 7.543, 15.043], [3.239, 8.861, 15.292], [4.59, 7.238, 15.199], [8.788, 8.81, 11.56]]}, "structure_after_r2SCAN": {"cell_angstrom": [10.5, 10.5, 28.0], "elements": "O O O Si O O Si Si O O O O O O Si O O Si Si O O O Si O O Si Si Si Si O O O Si Si O O O O O O O O O Si O Si O O O O O O Si Si Si O Si O Si O Si O O Si O Si Si O O O O O O O Hf Hf O O O Hf O O O Hf O Hf Hf O O O O Hf O Hf O O Hf O Hf O Hf O O Hf O Hf O O O O O O Hf O O O O Hf Hf Hf O O O O O Hf O Hf O O O Hf Hf Hf O O Hf O Hf O O O O O Bi O O O Sn O O Sn Bi O O", "tags": "01010100010011000111100111110000001010000111001100110011100000001111001121211112211112222111111121111222212212222111221122211112121121122122112111111111111", "positions_angstrom": [[1.491, 1.993, 8.683], [2.293, 4.143, 10.084], [9.067, 2.102, 5.178], [4.637, 9.286, 11.609], [9.126, 8.83, 7.335], [7.962, 5.672, 18.084], [10.117, 4.784, 8.059], [3.852, 3.66, 6.346], [1.049, 8.034, 7.402], [4.708, 8.824, 10.058], [8.272, 7.332, 5.335], [5.706, 0.946, 7.904], [7.368, 2.149, 9.615], [0.364, 10.106, 8.917], [5.2, 6.271, 6.961], [8.322, 10.027, 5.14], [3.523, 3.583, 7.906], [0.698, 0.974, 9.679], [2.104, 4.229, 11.685], [0.526, 4.206, 12.018], [0.873, 7.734, 11.886], [2.605, 4.09, 5.434], [10.39, 8.672, 8.338], [1.675, 0.719, 10.968], [9.259, 6.194, 11.595], [8.433, 2.082, 10.845], [7.584, 9.861, 11.291], [9.692, 4.676, 11.228], [1.323, 4.971, 5.809], [8.034, 4.657, 5.531], [4.728, 7.453, 5.955], [4.507, 6.543, 8.408], [7.152, 0.854, 8.656], [3.943, 8.838, 6.251], [2.607, 7.37, 9.991], [4.949, 4.838, 6.257], [10.029, 4.686, 9.638], [9.481, 3.463, 7.355], [6.614, 1.457, 5.459], [8.233, 0.871, 7.436], [0.058, 4.29, 5.069], [7.348, 10.068, 9.662], [2.785, 2.811, 12.254], [3.837, 7.88, 9.064], [1.112, 4.947, 7.437], [1.286, 8.006, 5.789], [9.869, 1.678, 10.222], [3.753, 1.986, 9.985], [4.82, 10.1, 5.824], [6.773, 6.34, 7.222], [8.555, 3.55, 11.52], [10.068, 7.721, 9.591], [9.26, 3.594, 5.738], [5.319, 1.043, 6.314], [2.754, 2.937, 9.114], [3.575, 8.215, 12.301], [3.09, 1.433, 11.354], [9.29, 6.03, 7.42], [9.034, 8.709, 5.71], [0.013, 8.662, 5.061], [8.076, 6.075, 6.338], [2.578, 8.879, 5.401], [1.52, 6.485, 5.312], [8.101, 0.973, 5.814], [6.214, 9.332, 12.02], [2.412, 7.251, 11.61], [9.876, 7.651, 11.199], [2.669, 5.706, 12.125], [3.565, 8.89, 7.83], [4.25, 2.17, 5.918], [4.049, 0.285, 11.97], [7.98, 0.86, 11.834], [7.358, 5.082, 22.694], [5.736, 3.461, 19.328], [4.646, 5.319, 22.794], [10.512, 3.888, 16.07], [0.582, 10.113, 19.361], [10.763, 5.478, 17.394], [8.261, 3.502, 19.525], [4.763, 1.417, 22.833], [8.67, -0.032, 22.836], [10.607, 3.161, 18.22], [10.746, 1.804, 15.358], [9.781, 8.663, 18.92], [6.309, 1.778, 17.498], [7.428, 7.01, 22.007], [1.864, 3.275, 21.224], [5.724, 7.032, 23.227], [0.444, 3.2, 22.813], [7.675, 0.095, 15.434], [4.519, 3.702, 14.752], [3.863, 5.25, 15.771], [9.241, 0.241, 17.57], [6.696, 7.032, 17.134], [8.774, 0.999, 20.423], [10.708, 8.11, 17.165], [10.02, 8.79, 22.629], [10.782, 6.986, 19.472], [4.428, 1.864, 18.762], [2.792, 6.285, 19.751], [7.133, 3.66, 17.689], [8.487, 7.768, 23.4], [8.773, 5.892, 20.863], [9.636, 4.819, 22.387], [6.153, 1.666, 21.4], [10.106, 1.408, 18.974], [3.177, 1.826, 21.752], [5.356, 5.106, 20.979], [2.012, 3.915, 15.46], [2.792, 4.732, 22.231], [3.441, -0.291, 22.993], [8.945, 8.723, 20.918], [6.848, 3.588, 21.245], [10.291, 9.078, 14.629], [3.623, 8.833, 20.787], [3.21, 3.388, 19.607], [10.719, 6.479, 22.873], [4.636, 8.646, 22.463], [4.428, 5.137, 19.076], [4.722, 8.949, 19.143], [5.093, 3.367, 23.308], [5.954, -0.273, 22.953], [8.481, 3.006, 22.292], [5.592, 4.953, 17.15], [8.574, 3.414, 16.409], [9.653, 5.061, 19.07], [3.431, 0.366, 19.53], [9.848, 1.511, 22.17], [5.565, 9.119, 17.064], [0.668, 0.062, 22.781], [7.887, 8.558, 18.15], [7.083, -0.09, 17.342], [7.29, -0.174, 21.328], [1.795, 6.791, 17.92], [10.194, 5.47, 14.827], [3.339, 7.06, 22.689], [2.15, -0.07, 21.26], [5.353, 7.022, 18.837], [1.756, 6.537, 21.482], [6.261, 8.481, 21.06], [0.778, 1.652, 20.676], [0.461, 4.715, 20.747], [1.298, 8.506, 21.596], [7.979, 7.273, 15.68], [3.109, 2.199, 15.053], [6.14, -0.056, 19.345], [3.071, 5.207, 17.57], [2.363, 6.872, 15.753], [9.611, 0.238, 15.452], [3.554, 1.874, 17.058], [3.118, 8.436, 17.84], [9.926, 7.282, 15.493], [3.68, 8.584, 15.786], [5.035, 6.963, 15.669], [8.812, 8.826, 11.582]]}, "run_times": ["melt and quench of 2 cells with the learned potential PET-MAD, 64 runs (155 atoms): 1,879 to 5,284 s each on 4 vCPUs (AMD EPYC, Intel Xeon).", "r²SCAN relaxation, 128 runs (155 atoms): 81 to 1,087 s each on 16 vCPUs (AMD EPYC, Intel Xeon).", "HSE06 single point, 4 runs (155 atoms): 502 to 830 s each on 16 vCPUs (AMD EPYC, Intel Xeon)."]}